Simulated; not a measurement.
{"formula": "Ba12SrAg6", "space_group": "Im-3", "property": "magnetic moments under pressure", "method": {"name": "r²SCAN, from cells of slightly less and more volume with the shape and atoms relaxed, at 0 K", "program": "dft", "known_error": "In our tests of r²SCAN on three strongly magnetic metals, the net moment's fall with pressure was within 12% of the measured one in two of them, but three times too small in YFe₂, and in 29 crystals whose d ln m/d ln V was 1 or more, another meta-GGA found no magnetic order in half, and typically differed by a factor of two in the rest."}, "notes": ["The remaining notes are on the crystal's structure and ground state.", "r²SCAN can give a metal moments that are too large, or that the real one lacks, and can choose the wrong order."], "caution": "Some of these results are doubtful; see the notes after them.", "values": {"log_moment_slope_with_log_volume": null, "hydrostatic_bulk_modulus_GPa": 11.4}, "structure": {"cell": {"a": 12.243}, "sites": [["Ba", "24g", 0, 0.1818, 0.3159], ["Sr", "2a", 0, 0, 0], ["Ag", "12e", 0.116, 0, 0.5]], "relaxed_in": "r²SCAN", "starting_structure": "a calculated one from the Alexandria database"}, "ground_state": {"method": "r²SCAN", "program": "dft", "energy_above_hull_meV_per_atom": 19, "magnetic_order": "ferromagnetic", "kind_of_order_is_decided_in_this_method": false}, "notes_on_the_results": {"notes": ["With 2% less and more volume (steps of 0.02 in ln V), and the shape and atoms relaxed, in the same magnetic order, the pressure changes by +0.21 and −0.24 GPa, which is a bulk modulus of 11.4 GPa.", "The integral of the spin density's size, which is 0.21 μB per atom, changes by −1.63% when squeezed and by +4.83% when stretched, but some spins turn over, so no slope is given.", "Its elastic constants give a hydrostatic bulk modulus of 12.1 GPa instead, so the modulus and any slopes are rough.", "The remaining notes are on the crystal's structure and ground state.", "The magnetic order is undecided, since no order with opposed spins was tried."]}, "run_times": {"this_property": ["r²SCAN relaxation in a fixed cell, 3 runs (19 atoms, 5×5×5 k-mesh, spin-polarised): from 2.5 min (4 steps) to 4.7 min (6 steps) on 16 vCPUs (Intel Xeon), summing to 9.8 min."]}}